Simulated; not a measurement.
{"formula": "Tl3AgU2S6", "space_group": "C2/m", "property": "Bader charges", "method": {"name": "r²SCAN+rVV10, with Bader's analysis of the density", "program": "our DFT code", "known_error": "In our tests on over 100 crystals, our DFT code's and VASP's mean charges of an element differed by 0.01 e in the median, and by about 0.3 e at most, in perchlorates, where our DFT code's match a calculation with all the electrons."}, "notes": ["A Bader charge is not an oxidation state: in a salt it's usually smaller, and in an alloy it also counts how the atoms share the space.", "Our own script averages the atoms' charges, and gives any maximum of the density on a bond between two like atoms of a non-metal or metalloid to those atoms.", "Electrons between the atoms, as in an electride, count as an atom's unless the density has a maximum there.", "The values leave out spin–orbit coupling.", "The remaining notes are on the crystal's structure and ground state.", "A partly filled 5f shell has several states in r²SCAN, and a calculation can end in one that is up to 0.1 eV per atom above the lowest, with another gap and another ranking of the magnetic orders.", "The ground state's moments on uranium are the spins alone, without the orbital moments that spin–orbit coupling brings. The real moments on uranium, and their order, may be quite different, or they may vanish.", "r²SCAN puts the filled 5f levels of uranium too high and the empty ones too low, which can close a gap.", "The ground state's two gaps alone don't show whether spin–orbit coupling has inverted the bands.", "r²SCAN+rVV10 can give a metal moments that are too large, or that the real one lacks, and can choose the wrong order."], "caution": "The crystal's structure or ground state is in some doubt; see the notes after the results.", "values": {"mean_charges_e": {"Tl": 0.6, "Ag": 0.49, "U": 2.07, "S": -1.07}, "mean_basin_volumes_Å3": {"Tl": 29.0, "Ag": 20.2, "U": 19.4, "S": 26.7}}, "structure": {"cell": {"a": 6.861, "b": 11.953, "c": 7.794, "beta": 106.55}, "sites": [["Tl", "2a", 0, 0, 0], ["Tl", "4g", 0, 0.3422, 0], ["Ag", "2d", 0, 0.5, 0.5], ["U", "4h", 0, 0.167, 0.5], ["S", "4i", 0.218, 0, 0.6943], ["S", "8j", 0.2456, 0.3217, 0.708]], "relaxed_in": "r²SCAN+rVV10", "starting_structure": "a calculated one from the Alexandria database"}, "ground_state": {"method": "r²SCAN+rVV10", "program": "our DFT code", "energy_above_hull_meV_per_atom": 22, "magnetic_order": "antiferromagnetic", "kind_of_order_is_decided_in_this_method": false}, "notes_on_the_results": {"notes": ["The remaining notes are on the crystal's structure and ground state.", "The magnetic order is undecided, since the lowest states are too close to rank with confidence.", "The ground state's bands, in r²SCAN+rVV10, touch or overlap only slightly, and that functional can close a real gap."]}, "run_times": {"this_property": ["Our DFT code, r²SCAN+rVV10 single point with Bader charges (24 atoms, 147 k-points, spin-polarised): 5.5 min on 16 vCPUs (Intel Xeon)."]}}